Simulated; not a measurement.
{"formula": "Ta2Ru5B2As", "space_group": "P4/mbm", "property": "relaxed structure and formation energy", "method": {"name": "r²SCAN", "program": "dft", "known_error": "On alloys and other crystals with few anions or none in our tests, it missed measured formation enthalpies by 0.05 eV per atom and volumes by 1.5% on average. Its competing phases and elements may have used any of our builds. Put on one zero, their energies agreed within 0.13 meV per atom in nine of ten, but about one magnetic run in fifty ended in another state."}, "notes": ["A learned potential took the relaxation's first steps, and DFT finished it. No distortion of lower symmetry was looked for, except any that an order of spins or orbitals brings, so the crystal may be unstable against one.", "The values with spin–orbit coupling rest on a further run, with no atom moved. All the others leave it out.", "The hull is built from a list of measured and predicted phases of these elements, in the same method. Most of those were relaxed by a learned potential and then loosely by DFT, which in a few left the potential's cell as it was.", "In our tests the cohesive energies of 22 transition metals missed by 0.4 eV per atom on average, and a compound carries its elements' errors in proportion.", "The states at the Fermi level are averaged over about 0.1 eV.", "A label such as Ru1 counts that element's sites, in the structure's order.", "Our list of phases has no other structure of this formula, so none was compared."], "structure": {"cell": {"a": 9.268, "c": 2.96}, "sites": [["Ta", "4g", 0.1755, 0.6755, 0], ["Ru", "2c", 0, 0.5, 0.5], ["Ru", "8j", 0.0693, 0.2129, 0.5], ["B", "4g", 0.376, 0.876, 0], ["As", "2a", 0, 0, 0]], "relaxed_in": "r²SCAN", "before_relaxation": {"source": "a guess, made by putting other elements into another crystal's structure, and relaxing or resizing it with learned potentials", "space_group": "P4/mbm", "cell": {"a": 9.25, "c": 2.977}, "sites": [["Ta", "4g", 0.1743, 0.6743, 0], ["Ru", "2c", 0, 0.5, 0.5], ["Ru", "8j", 0.0701, 0.2135, 0.5], ["B", "4g", 0.376, 0.876, 0], ["As", "2a", 0, 0, 0]]}}, "values": {"formation_energy_eV_per_atom": -0.537, "energy_above_hull_meV_per_atom": 0, "cohesive_energy_eV_per_atom": 6.8, "band_gap_eV": 0.0, "states_at_fermi_level_per_eV_per_atom": 0.28, "unenhanced_sommerfeld_coefficient_mJ_per_K2_per_mol_of_atoms": 0.66, "density_g_per_cm3": 12.59, "volume_Å3_per_atom": 12.72, "magnetic_order": "none", "formation_energy_with_spin_orbit_eV_per_atom": -0.536, "band_gap_with_spin_orbit_eV": 0.0, "states_at_fermi_level_with_spin_orbit_per_eV_per_atom": 0.29, "dimensions_of_bonding": 3, "is_polar": false, "nearest_neighbours_Å": {"Ru–B": 2.18, "Ru–As": 2.55, "Ta–B": 2.63}, "neighbours": {"Ta": "3 B (1 at 2.63 and 2 at 2.82 Å), 10 Ru (2 at 2.74, 4 at 2.81 and 4 at 2.90 Å) and 2 Ta at 2.96 Å", "Ru1": "4 B at 2.20 Å, 4 Ta at 2.74 Å and 6 Ru (4 at 2.74 and 2 at 2.96 Å)", "Ru2": "2 B at 2.18 Å (86° apart), 2 As at 2.55 Å, 6 Ru at 2.74 to 2.96 Å and 4 Ta (2 at 2.81 and 2 at 2.90 Å)", "B": "6 Ru (4 at 2.18 and 2 at 2.20 Å) and 3 Ta (1 at 2.63 and 2 at 2.82 Å)", "As": "8 Ru at 2.55 Å and 2 As at 2.96 Å"}, "lowest_mixture_of_other_formulas": [{"formula": "Ta3Ru5B2", "space_group": "P4/mbm", "share_of_atoms": 0.667, "formation_energy_eV_per_atom": -0.583, "structure_is_from": "the Materials Project"}, {"formula": "RuAs2", "space_group": "Pnnm", "share_of_atoms": 0.15, "formation_energy_eV_per_atom": -0.451, "structure_is_from": "the Materials Project"}, {"formula": "RuB", "space_group": "P-6m2", "share_of_atoms": 0.133, "formation_energy_eV_per_atom": -0.356, "structure_is_by_analogy": true}, {"formula": "Ru", "share_of_atoms": 0.05}], "energy_above_that_mixture_meV_per_atom": -33}, "notes_on_the_results": {"notes": ["The formation energy is relative to bcc Ta, hcp Ru, α-rhombohedral B and black As (not its usual form).", "The relaxed crystal is itself among the listed phases, one built by analogy with a form of Ta₂Ru₅GeB₂.", "No lower state came from starting with parallel or opposed spins.", "Its electrons could fill whole bands, but these overlap the next by at least 1.51 eV."]}, "run_times": {"relaxation_and_ground_state": ["The learned potential PET-MAD, first guess at the structure, which DFT may not use (20 atoms): 13 s on 4 vCPUs (AMD EPYC).", "r²SCAN single point, 7 runs (20 atoms): from 17 s (126 k-points, light settings) to 40 s (126 k-points, spin-polarised, light settings) on 4 vCPUs (Intel Xeon), summing to 3.3 min.", "r²SCAN single point, 6 runs: from 13 s to 34 s (both of those: 40 atoms, 72 k-points, spin-polarised, light settings) on 16 vCPUs, summing to 2.0 min.", "r²SCAN relaxation, 2 runs (20 atoms): 21 s (352 k-points, 4 steps) and 38 s (144 k-points, 5 steps) on 16 vCPUs (Intel Xeon).", "r²SCAN single point with band energies (20 atoms, 162 k-points, bands at 114 k-points): 33 s on 16 vCPUs (Intel Xeon).", "r²SCAN single point with density of states (20 atoms, 108 k-points, 864-point k-mesh for the density of states): 26 s on 16 vCPUs (Intel Xeon).", "r²SCAN+SOC single point with density of states (20 atoms, 108 k-points, 864-point k-mesh for the density of states): 73 s on 16 vCPUs (Intel Xeon).", "Together these used 98 vCPU-minutes."]}}